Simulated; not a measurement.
{"formula": "CrPd5S", "space_group": "P4/mmm", "property": "magnetic ground state among collinear orders", "method": {"name": "r²SCAN", "program": "dft", "known_error": "On metals of V to Ni other than oxides and halides in our tests, it told rightly whether a magnet has a net moment or is an antiferromagnet in 82 of 96, made strong magnets' net moments 14% too large on average, and gave moments to 13 of 22 that have no magnetic order. Its competing phases and elements may have used any of our builds. Put on one zero, their energies agreed within 0.13 meV per atom in nine of ten, but about one magnetic run in fifty ended in another state."}, "notes": ["The moments are spins alone, and a site's is that within a sphere whose radius is about 0.4 of its atom's shortest bond.", "Plain r²SCAN's moments in the antiferromagnetic metals that we tested were about right where the measured ones are large, but 1 to 2 μB too high where those are about 2 μB or less. Plain r²SCAN also gives moments, small or large, to many metals that have no magnetic order."], "caution": "Some of these results are doubtful; see the notes after them.", "structure": {"cell": {"a": 3.93, "c": 6.879}, "sites": [["Cr", "1a", 0, 0, 0], ["Pd", "1c", 0.5, 0.5, 0], ["Pd", "4i", 0, 0.5, 0.2865], ["S", "1d", 0.5, 0.5, 0.5]], "relaxed_in": "r²SCAN", "starting_structure": "a calculated one from the Alexandria database"}, "values": {"magnetic_order": "antiferromagnetic", "kind_of_order_is_decided_in_this_method": true, "net_moment_μB_per_formula_unit": 0.0, "site_moments_μB": {"Cr": [3.55, -3.55]}, "list_of_orders": [{"order": "the ground state's order (spins opposed in all of the Cr–Cr pairs at 3.93 Å and all at 6.87 Å)", "energy_meV_per_magnetic_atom": -34}, {"order": "spins opposed in all of the Cr–Cr pairs at 3.93 Å and none at 6.87 Å", "energy_meV_per_magnetic_atom": -20}, {"order": "parallel spins", "energy_meV_per_magnetic_atom": 0}, {"order": "spins opposed in half of the Cr–Cr pairs at 3.93 Å and all at 6.87 Å", "energy_meV_per_magnetic_atom": 29}]}, "ground_state": {"method": "r²SCAN", "program": "dft", "energy_above_hull_meV_per_atom": 86}, "notes_on_the_results": {"notes": ["By their coarse meshes of k-points, the list's energies can be several meV off.", "Spins are opposed in all of the Cr–Cr pairs at 3.93 Å and in none at 5.56 Å. The spins form alternating (111) layers, 2.6 Å apart.", "This is the lowest state found from six collinear starts. The list's distances and energies, per Cr, are from rougher runs with fewer k-points, on the structure relaxed from parallel spins. With the two compared states relaxed and with the full k-points, this state lies 31 meV per Cr below parallel spins. The list leaves out further states, from +36 up."]}}